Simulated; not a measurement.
{"formula": "RhCu6Au2", "space_group": "Amm2", "property": "magnetic ground state among collinear orders", "method": {"name": "r²SCAN", "program": "dft", "known_error": "On metals with no moment on V to Ni or in an f shell in our tests, it told rightly whether a magnet has a net moment or is an antiferromagnet in 4 of 7, gave moments to 7 of 18 that have no magnetic order, and made weak magnets' moments several times too large. Its competing phases and elements may have used any of our builds. Put on one zero, their energies agreed within 0.13 meV per atom in nine of ten, but about one magnetic run in fifty ended in another state."}, "notes": ["The moments are spins alone, and a site's is that within a sphere whose radius is about 0.4 of its atom's shortest bond.", "The values with spin–orbit coupling rest on a further run, with no atom moved and the spins started along c. All the others leave it out.", "The magnetic orders were compared without spin–orbit coupling, which is strong on Rh, and can change which is lowest."], "caution": "Some of these results are doubtful; see the notes after them.", "values": {"magnetic_order": "ferromagnetic", "kind_of_order_is_decided_in_this_method": false, "net_moment_μB_per_formula_unit": 0.42, "magnetisation_T": 0.041, "site_moments_μB": {"Rh": 0.43}, "spin_polarisation_at_fermi_level_percent": -8, "with_spin_orbit": {"sizes_of_spin_moments_μB": {"Rh": 0.41}, "net_spin_moment_μB_per_formula_unit": 0.39}, "without_it_on_the_same_k_points": {"sizes_of_spin_moments_μB": {"Rh": 0.42}, "net_spin_moment_μB_per_formula_unit": 0.39}, "list_of_orders": [{"order": "spins opposed in half of the Rh–Rh pairs at 7.07 Å", "energy_meV_per_magnetic_atom": -1.3}, {"order": "parallel spins", "energy_meV_per_magnetic_atom": 0}, {"order": "spins opposed in all of the Rh–Rh pairs at 7.07 Å", "energy_meV_per_magnetic_atom": 0.3}, {"order": "no moments", "energy_meV_per_magnetic_atom": 21}]}, "structure": {"cell": {"a": 2.668, "b": 7.553, "c": 11.949}, "sites": [["Rh", "2a", 0, 0, 0], ["Cu", "4d", 0, 0.1569, 0.1943], ["Cu", "4e", 0.5, 0.1805, 0.8478], ["Cu", "4e", 0.5, 0.2045, 0.5404], ["Au", "2a", 0, 0, 0.3901], ["Au", "2a", 0, 0, 0.6876]], "relaxed_in": "r²SCAN", "starting_structure": "a calculated one from the Alexandria database"}, "ground_state": {"method": "r²SCAN", "program": "dft", "energy_above_hull_meV_per_atom": 87}, "notes_on_the_results": {"notes": ["By their coarse meshes of k-points, the list's energies can be several meV off.", "The polarisation is averaged over about 0.1 eV, and is negative since it favours the minority spin.", "The magnetic order is undecided, since the lowest states are too close to rank with confidence. One of them has opposed spins and no net moment, and the values are for another. DFT often gives a metal weak moments that the real one lacks, so this one's may not be real.", "This is the lowest state found from nine collinear starts. The list's distances and energies, per Rh, are from rougher runs with fewer k-points, on the structure relaxed from parallel spins. With the full k-points, and relaxed only where that promised a gain, the best other state lies 1.2 meV per Rh higher."]}}